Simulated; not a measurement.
{"formula": "GaAlBr4", "space_group": "Pnna", "property": "band gap", "method": {"name": "HSE06, without phonons or spin–orbit coupling, but for the values that name the coupling", "program": "dft"}, "notes": ["HSE06's band edges were sought on its k-mesh, at points where the ground state's bands lie at or near their edges, and where its own levels pointed to a narrower gap. So a place that symmetry doesn't fix is usually taken from those bands, and is only rough.", "Coordinates of k are in the reciprocal axes of the conventional cell."], "structure": {"cell": {"a": 7.502, "b": 9.853, "c": 9.952}, "sites": [["Ga", "4d", 0.1395, 0.25, 0.25], ["Al", "4c", 0.25, 0, 0.6813], ["Br", "8e", 0.0034, 0.0443, 0.8138], ["Br", "8e", 0.1674, 0.6838, 0.9496]], "relaxed_in": "r²SCAN+rVV10", "starting_structure": "a guess, made by putting other elements into another crystal's structure, and relaxing or resizing it with learned potentials"}, "values": {"band_gap_eV": 4.64, "gap_type": "indirect", "valence_top_at": "near k = (0, 0.44, 0)", "conduction_bottom_at": "near k = (0.5, 0.11, 0.5)", "least_direct_gap_eV": 4.75, "least_direct_gap_at": "Γ", "band_gap_with_spin_orbit_eV": 4.62}, "ground_state": {"method": "r²SCAN+rVV10", "program": "dft", "energy_above_hull_meV_per_atom": 5, "band_gap_eV": 4.12, "magnetic_order": "none"}, "notes_on_the_results": {"notes": ["The gap with spin–orbit coupling is HSE06's, less the 0.02 eV that the coupling takes from the gap in r²SCAN on this structure.", "The remaining notes are on the crystal's structure and ground state.", "The crystal's relaxation began in space group P2_1/c with 24 atoms in the primitive cell, and ended within 0.03 Å of the higher symmetry of space group Pnna.", "The crystal's strongest bonds, judged by their lengths, formed chains before its relaxation, and now form a three-dimensional network."], "on_the_method": {"known_error": "In our tests on ten ionic halides to which it gave 4 to 6 eV, HSE06 was 1.1 to 2.6 eV narrower than the measured band gap."}}, "run_times": {"this_property": ["HSE06 single point with band energies (24 atoms, 8 k-points, bands at 7 k-points): 36 s on 32 vCPUs (Intel Xeon).", "r²SCAN single point (24 atoms, 16 k-points): 21 s on 4 vCPUs (Intel Xeon).", "r²SCAN single point (24 atoms, 54 k-points): 7 s on 16 vCPUs (AMD EPYC).", "r²SCAN single point with band energies, 3 runs (24 atoms, 16 k-points): from 12 s (bands at 48 k-points) to 21 s (bands at 28 k-points) on 16 vCPUs, summing to 48 s.", "r²SCAN+SOC single point with band energies (24 atoms, 16 k-points, with a search for the band edges over many further k-points): 57 s on 16 vCPUs (Intel Xeon).", "Together these used 50 vCPU-minutes.", "Of these, the runs added for a study of the band edges with spin–orbit coupling (methods run: r²SCAN, r²SCAN+SOC) used 31 vCPU-minutes.", "A calculation may also rest on runs that weren't added for it."]}}